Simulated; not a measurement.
{"formula": "La2Pd5Ag", "space_group": "I4/mmm", "property": "Bader charges", "method": {"name": "r²SCAN, with Bader's analysis of the density", "program": "our DFT code", "known_error": "In our tests on over 100 crystals, our DFT code's and VASP's mean charges of an element differed by 0.01 e in the median, and by about 0.3 e at most, in perchlorates, where our DFT code's match a calculation with all the electrons."}, "notes": ["A Bader charge is not an oxidation state: in a salt it's usually smaller, and in an alloy it also counts how the atoms share the space.", "Our own script averages the atoms' charges, and gives any maximum of the density on a bond between two like atoms of a non-metal or metalloid to those atoms.", "Electrons between the atoms, as in an electride, count as an atom's unless the density has a maximum there."], "structure": {"cell": {"a": 6.082, "c": 8.209}, "sites": [["La", "4c", 0, 0.5, 0], ["Pd", "2a", 0, 0, 0], ["Pd", "8f", 0.25, 0.25, 0.25], ["Ag", "2b", 0, 0, 0.5]], "relaxed_in": "r²SCAN", "starting_structure": "a calculated one from the Open Quantum Materials Database"}, "values": {"mean_charges_e": {"La": 1.47, "Pd": -0.54, "Ag": -0.25}, "mean_basin_volumes_Å3": {"La": 18.5, "Pd": 19.3, "Ag": 18.5}}, "ground_state": {"method": "r²SCAN", "program": "our DFT code", "energy_above_hull_meV_per_atom": 18, "magnetic_order": "none"}, "run_times": {"this_property": ["Our DFT code, r²SCAN single point with Bader charges (8 atoms, 600 k-points): 20 s on 4 vCPUs (AMD EPYC)."]}}